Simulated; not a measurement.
{"material": "amorphous MgAl₂O₄", "defect": "interstitial Li", "method": "These results are calculated by density functional theory, in the hybrid HSE06 unless a key names another functional. The film is modelled by 6 periodic cells, with no surface, which were chosen from 8 for a low energy and a wide gap. First the learned potential PET-MAD-S 1.6 quenched them from the melt at about 60 K/ps, with springs to keep hot anions from pairing. r²SCAN then aged each by keeping whichever of over 100 local disturbances lowered it, and r²SCAN+rVV10 relaxed it to zero stress. Plain r²SCAN then relaxed its atoms once more. Each site is a random hollow of a cell. The film only relaxes about the defect, and isn't melted or annealed with it, so an impurity that was there during growth may be bonded otherwise. The search can move the defect by a bond or more, and to another place at each charge. Our plane-wave PAW DFT code relaxed each charge at fixed volume and spin, first in r²SCAN (500 eV) from distorted starts and from the neighbouring charges' structures, and then in HSE06 (450 eV) from the best of those, at the k-point (¼, ¼, ¼), with Γ too for the band edges. Spin–orbit coupling and zero-point motion are left out. Charged cells have Kumagai and Oba's correction, and vertical levels that of Gake et al., both in our own code, with the film's dielectric constants from perturbation theory in r²SCAN, at Γ in one to three of its cells.", "known_error": "In our tests, mostly on vacancies, H and main-group guests in oxides and nitrides, a site's thermodynamic level in HSE06 moved by 0.05 eV in VASP at the same structures (root mean square), by 0.2 in a cell four times as large, and by 0.2 with 60% more starts, which moved a mean of six sites by 0.1. Most hardly moved, and a few by 1 eV or more. Those starts moved HSE06's vertical levels by 0.4 eV, and formation energies in both HSE06 and r²SCAN by 0.2, apart from two sites in Si₃N₄. Where we compared them, HSE06's gaps of such cells lay from about 1.5 eV under measured ones (SiO₂ and AlN) to about 1 over (Nb₂O₅), so whether a level near an edge is in a real film's gap isn't settled.", "check_against_measurements": "In HSE06, eleven vertical levels in amorphous oxides were 0.9 eV from measured absorption, photoemission and detrapping energies (root mean square), which misses our bar of 0.6, though an absorption also has the attraction that these leave out. The error in a change was 1.2 eV, against 2.1 for predicting none. HSE06's thermodynamic levels in two silicate glasses failed against redox potentials in melts: under 80% of pairs were in order, and changes were worse than predicting none. A melt compensates each charge and these cells don't, and the errors follow the defect's charge, by about 1 eV for each unit.", "definitions": "A level is the Fermi level at which two relaxed charges are equal in energy, whatever barrier lies between them. A vertical level keeps the atoms of its first charge, and has no attraction between electron and hole. Each method's edges are its own highest filled and lowest empty levels of the same cell with nothing added. They can be tail states, and they and the film's own traps can lie on the miscoordinated atoms that a fast quench leaves. U is the level at which a charge gains an electron less that at which it loses one. It is given only at sites where every carrier is on or beside the defect, and the spin on the Li changes in both steps with no bond between anions made or broken, so its mean needn't be the difference of the mean levels. A carrier counts as spread if under about half of it lies in a sphere of 15 atoms' volume. So small a cell can't hold a shallow, hydrogen-like state. A state with no unpaired electron is spin-restricted. Each method has its own state of each charge, which is the lowest that it found, except that one with a spread carrier has to be 0.7 eV lower to count, and one with a carrier trapped elsewhere 0.5 eV. Charges that weren't tried can be lower, as the film itself can trap further carriers. A bond is any contact within 0.45 Å of the covalent radii's sum that no third atom bridges at over 80°. Formation energies have the Fermi level at the method's own valence edge, and exchange atoms with bcc Li. They leave out what the glass itself gained, where undoing the defect shows a gain. If the Li held all the change, its formal valence would be the charge.", "charges_tried": ["+1", "0"], "sites": 6, "levels": [{"charges": "+1/0", "above_valence_edge_in_hse06_ev": {"mean": 5.06, "standard_deviation": 0.33, "sites": 6}, "below_conduction_edge_in_hse06_ev": {"mean": 0.12, "standard_deviation": 0.31, "sites": 6}, "above_valence_edge_by_site_in_hse06_ev": [5.29, 4.89, 5.0, 5.23, 5.42, 4.51], "above_valence_edge_where_all_carriers_are_on_or_beside_the_defect_in_hse06_ev": {"mean": 5.06, "standard_deviation": 0.4, "sites": 4}, "above_valence_edge_in_r2scan_ev": {"mean": 4.16, "standard_deviation": 0.36, "sites": 6}, "notes_on_hse06": ["At 2 of the 6 sites a carrier lies mainly on the film's atoms beyond the defect's first neighbours at charge 0, in a trap that the film has anyway or that the defect made.", "At 2 of the 6 sites it lies above the conduction edge, so charge 0 is at best metastable.", "At 1 of the 6 sites the spin changes on the atoms beside the Li, and hardly on the Li itself."]}], "vertical_levels": [{"from_charge": "0", "to_charge": "+1", "above_valence_edge_in_hse06_ev": {"mean": 3.34, "standard_deviation": 0.57, "sites": 2}, "below_conduction_edge_in_hse06_ev": {"mean": 1.9, "standard_deviation": 0.7, "sites": 2}, "above_valence_edge_by_site_in_hse06_ev": [2.94, null, null, null, 3.74, null], "notes_on_hse06": ["At 4 of the 6 sites there is no value, as a carrier lay away from the defect, the orbital nearest the gap wasn't the defect's, the changed state wasn't found on it, or a calculation failed. The mean leaves such sites out."]}], "states_in_hse06": [{"charge": "+1", "sites_where_it_is_the_lowest_of_the_charges_tried_somewhere_in_the_gap": 6, "sites_by_unpaired_electrons": {"0": 6}, "bonds_of_the_added_Li": {"O": {"mean_number": 3.7, "mean_length_angstrom": 1.97}, "Mg": {"mean_number": 0.5, "mean_length_angstrom": 2.73}}, "formation_energy_in_r2scan_ev": {"mean": -3.49, "standard_deviation": 0.28, "sites": 6}}, {"charge": "0", "sites_by_where_its_carriers_lie": {"on or beside the defect": 4, "some trapped elsewhere in the film": 2}, "sites_where_it_is_the_lowest_of_the_charges_tried_somewhere_in_the_gap": 4, "sites_by_unpaired_electrons": {"1": 6}, "sites_by_element_with_most_spin": {"Mg": 4, "Al": 2}, "the_guests_spin_and_bonds_are_of": "the 4 of these sites with no carrier elsewhere", "spin_on_the_added_Li_where_the_state_has_unpaired_electrons": {"mean": 0.15, "standard_deviation": 0.07, "sites": 4}, "bonds_of_the_added_Li": {"O": {"mean_number": 3.2, "mean_length_angstrom": 1.97}, "Mg": {"mean_number": 0.2, "mean_length_angstrom": 2.83}, "Al": {"mean_number": 0.2, "mean_length_angstrom": 2.74}}, "formation_energy_in_r2scan_ev": {"mean": 0.68, "standard_deviation": 0.47, "sites": 6}}], "film": {"cells": 6, "atoms_in_a_cell": {"Al": 30, "Mg": 15, "O": 60}, "atoms_of_all_its_cells_by_number_of_bonds_in_r2scan": {"Al": {"4": 115, "5": 57, "6": 8}, "Mg": {"4": 20, "5": 57, "6": 13}, "O": {"2": 4, "3": 202, "4": 148, "5": 6}}, "density_in_r2scan_rvv10_g_per_cm3": 3.08, "static_dielectric_constant_in_r2scan": 8.49, "electronic_dielectric_constant_in_r2scan": 2.8, "gap_in_hse06_ev": 5.17, "gap_in_r2scan_ev": 4.1, "cells_found_to_trap_one_hole_stably_with_nothing_added_in_hse06": "6 of 6", "level_of_that_hole_above_valence_edge_in_hse06_ev": {"mean": 0.69, "standard_deviation": 0.19, "sites": 6}, "cells_found_to_trap_one_electron_stably_with_nothing_added_in_hse06": "1 of 6"}, "run_times": ["a batch of r²SCAN relaxations in our DFT code, 54 runs (105 to 106 atoms): 10 to 545 s each on 16 vCPUs (AMD EPYC, Intel Xeon).", "a batch of r²SCAN single points in our DFT code, 6 runs (105 atoms): 8 to 11 s each on 16 vCPUs (AMD EPYC).", "a batch of HSE06 relaxations in our DFT code, 26 runs (105 to 106 atoms): 47 to 528 s each on 16 vCPUs (AMD EPYC).", "a batch of HSE06 single points in our DFT code, 8 runs (105 to 106 atoms): 19 to 59 s each on 16 vCPUs (AMD EPYC)."]}